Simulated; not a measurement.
{"formula": "CsAg2TaTe4", "space_group": "Ama2", "property": "electric field gradients and quadrupole couplings", "method": {"name": "r²SCAN+rVV10", "program": "dft", "known_error": "In our tests on 74 crystals, 83 quadrupole couplings of various elements lay typically 10% from the measured ones, and within 25% four times in five, though small ones can be far off."}, "notes": ["The gradients are for atoms at rest. Vzz is the tensor's principal value of largest size. A coupling is the size of eQVzz/h, for the isotope's tabulated quadrupole moment Q (Stone, IAEA, INDC(NDS)-0833, 2021). A site's number counts its element's sites in the structure's order.", "Spin–orbit coupling is left out, which can move the gradients at and beside Ta and Te. In our tests it moved some heavy elements' by next to nothing, and Bi's in Bi₂Se₃ by over half.", "The remaining notes are on the crystal's structure and ground state.", "r²SCAN+rVV10 puts Cu's and Ag's filled d levels too high, so such a compound's gap is typically 0.6 to 1.1 eV too narrow, and can close."], "caution": "Some of these results are doubtful; see the notes after them.", "values": {"sites": {"Cs": {"Vzz_1e21_V_per_m2": -2.83, "asymmetry": 0.48, "Vzz_axis": "towards a neighbouring Te", "isotope": "133Cs", "quadrupole_coupling_size_MHz": 0.235, "highest_NQR_line_MHz": 0.049}, "Ag1": {"Vzz_1e21_V_per_m2": -4.41, "asymmetry": 0.44}, "Ag2": {"Vzz_1e21_V_per_m2": -4.1, "asymmetry": 0.16}, "Ta": {"Vzz_1e21_V_per_m2": -4.03, "asymmetry": 0.9, "isotope": "181Ta", "quadrupole_coupling_size_MHz": 309, "highest_NQR_line_MHz": 60.4}, "Te1": {"Vzz_1e21_V_per_m2": 13.8, "asymmetry": 0.33}, "Te2": {"Vzz_1e21_V_per_m2": -6.84, "asymmetry": 0.94}, "Te3": {"Vzz_1e21_V_per_m2": 11.7, "asymmetry": 0.83}}}, "structure": {"cell": {"a": 8.49, "b": 21.048, "c": 6.351}, "sites": [["Cs", "4b", 0.25, 0.1842, 0], ["Ag", "4a", 0, 0, 0.2691], ["Ag", "4b", 0.25, 0.3882, 0.2379], ["Ta", "4b", 0.25, 0.3914, 0.7386], ["Te", "4b", 0.25, 0.2873, 0.5135], ["Te", "4b", 0.25, 0.4947, 0.4899], ["Te", "8c", 0.0078, 0.1152, 0.4735]], "relaxed_in": "r²SCAN+rVV10", "starting_structure": "a guess, made by putting other elements into another crystal's structure, and relaxing or resizing it with learned potentials"}, "ground_state": {"method": "r²SCAN+rVV10", "program": "dft", "energy_above_hull_meV_per_atom": 0, "magnetic_order": "none"}, "notes_on_the_results": {"notes": ["Where the asymmetry is near 1, Vzz's sign and axis say little."]}, "run_times": {"this_property": ["r²SCAN+rVV10 single point with electric field gradients (16 atoms, 72 k-points): 35 s on 16 vCPUs (Intel Xeon)."]}}